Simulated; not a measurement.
{"molecule": "C2F3", "what": "The cross section and rate for the ionisation of trifluorovinyl radical by electrons, with its polarisability, in the gas", "formula": "C2F3", "smiles": "F[C]=C(F)F", "about": "Each species is calculated as one molecule in vacuum, in its lowest form found. Molecules are chosen to fill series, and some have never been made.", "series": ["The ions of fluorovinyl radicals, in the gas", "The ions of perfluorinated radicals, in the gas"], "method": {"structure": "The lowest form found of the neutral, a doublet, from starts that the learned potential OrbMol-v2 proposed. It was relaxed in ωB97X-D3(BJ), in PySCF.", "cross_section": "The binary-encounter-Bethe (BEB) model of Kim and Rudd (Phys. Rev. A 50, 3954), a formula with no fitted constant, on the binding and kinetic energies of Hartree–Fock orbitals from PySCF 2.15.1. Those are in def2-TZVP. The level with the largest share (96%) of the orbital that ωB97X-D3(BJ)'s ion lacks is moved to ωB97M-V's vertical ionisation energy, as is any that lies above that, and the others keep Hartree–Fock's energies, which are often too deep. The rates depend strongly on those levels, so they're rougher than the peak. It's the total over all the ions that a collision gives, but leaves out excitation followed by autoionisation. Orbitals of like energies are listed together.", "on_G₀W₀'s_levels": "The same sum, on ωB97X-D3(BJ)'s orbitals in that basis, with their binding energies from PySCF's G₀W₀ (density-fitted, by analytic continuation), and with no level moved. Each estimates a band of the photoelectron spectrum, without spin–orbit coupling, though beyond about 20 eV a real band often breaks up into satellites. Levels that DFT puts deeper than 40 eV only keep DFT's energies, and are marked so. A level's make-up is Löwdin's, in the free atoms' orbitals. Each spin has levels of its own, which only roughly stand for the ion's multiplets.", "dipole_and_polarisability": "ωB97M-V without its VV10 term, in PySCF, with all electrons in x2c-TZVPPall and diffuse functions. The polarisability is the electronic part alone, from the dipole in small static fields."}, "checks_against_measurements": ["On 13 measured peak cross sections of main-group molecules (etchants, CO2 and halides of Si, Ga, Ge and Sn), BEB on Hartree–Fock's levels is off by a mean of 1.54 Å² (20.6%), and it misses the limits that were set beforehand (20% in values, 50% in their differences, and 85% of those with the right sign). Its mean signed error is -9.8%, and its largest is 3.71 Å². Its differences between related molecules are 38% off, and 10 of the 11 that are clearly not zero have the right sign. On those 13, BEB on G₀W₀'s levels is off by 22.7%, and misses the limits too. On 7 more (alcohols, oxides of nitrogen and C2H2), which are too few to judge, the two are off by 12.5% and 20.6%, or 16.1% and 19.5% with a rough value for SiMe4.", "The rates, and the cross sections away from the peak, aren't checked.", "On 240 measured photoelectron bands up to 20 eV, of 50 small closed-shell molecules with no metal (matched in order), G₀W₀ is off by a mean of 0.24 eV (1.6%) and at most 1.0 eV, which passes the limit of 3% that was set beforehand. On 58 measured first bands of closed shells, many with heavy atoms, G₀W₀ is off by a mean of 0.15 eV (1.3%) and at most 0.5 eV, which passes the limit of 3% that was set beforehand. Radicals' aren't checked.", "On 16 measured polarisabilities (of hydrides, halides, three metallocenes and OsO4), ωB97M-V is off by a mean of 0.31 Å³ (3.6%), which passes the limit of 6% that was set beforehand, as do its trends. It had no case like this one, so this counts as unchecked."], "vertical_ionisation_energy_eV": {"ωB97M-V": 10.4, "PBE0-D3(BJ)": 10.4, "r²SCAN-D4": 10.2, "B2GP-PLYP-D3(BJ)": 10.49, "CCSD(T)": 10.68}, "Hartree–Fock_orbitals_[binding_eV,kinetic_eV,electrons]": [[11.2, 54.4, 1, "moved to the ionisation energy"], [11.8, 51.0, 1], [14.1, 59.2, 1], [18.5, 89.4, 3], [19.1, 85.7, 2], [19.4, 86.0, 2], [19.8, 82.2, 1], [20.4, 82.1, 2], [21.2, 71.1, 1], [21.6, 70.2, 1], [21.8, 78.5, 1], [22.5, 74.6, 3], [24.3, 78.1, 2], [29.0, 62.0, 1], [30.1, 59.6, 1], [45.1, 104.0, 3], [46.5, 97.6, 3], [310.2, 436.0, 4], [717.3, 1013.4, 6]], "BEB_cross_section_Å²": {"12 eV": 0.0757, "15 eV": 0.325, "20 eV": 0.801, "30 eV": 2.39, "50 eV": 4.41, "70 eV": 5.3, "100 eV": 5.73, "200 eV": 5.29, "500 eV": 3.51, "1000 eV": 2.24}, "its_peak": {"eV": 114, "Å²": 5.76}, "BEB_rate_coefficient_for_Maxwellian_electrons_m³_per_s": {"kT = 2 eV": {"value": 4.9e-17, "with_the_methods'_highest_and_lowest_ionisation_energies": [4.4e-17, 5.4e-17]}, "kT = 3 eV": {"value": 4.5e-16, "with_the_methods'_highest_and_lowest_ionisation_energies": [4.2e-16, 4.8e-16]}, "kT = 5 eV": {"value": 3.5e-15, "with_the_methods'_highest_and_lowest_ionisation_energies": [3.4e-15, 3.6e-15]}, "kT = 10 eV": {"value": 2.4e-14, "with_the_methods'_highest_and_lowest_ionisation_energies": [2.4e-14, 2.4e-14]}}, "on_G₀W₀'s_levels": {"G₀W₀_levels_[binding_eV,kinetic_eV,electrons,make-up]": [[10.6, 58.9, 1, "63% C 2p, 32% F 2p"], [10.9, 58.9, 1, "63% C 2p, 32% F 2p"], [12.0, 60.0, 1, "54% C 2p, 26% F 2p"], [16.2, 93.9, 2, "99% F 2p"], [16.8, 87.4, 4, "95% F 2p"], [17.3, 81.7, 1, "90% F 2p"], [17.8, 81.7, 2, "90% F 2p"], [18.2, 81.1, 1, "85% F 2p"], [18.9, 65.0, 2, "66% F 2p, 32% C 2p"], [20.2, 78.5, 2, "74% F 2p"], [20.7, 75.9, 2, "68% F 2p, 22% C 2p"], [22.1, 82.2, 2, "68% F 2p"], [26.1, 62.6, 2, "43% C 2s, 29% C 2p"], [38.8, 106.1, 2, "81% F 2s"], [40.3, 98.0, 4, "75% F 2s"], [283.9, 435.6, 4, "99% C 1s", "DFT's"], [675.5, 1012.8, 6, "100% F 1s", "DFT's"]], "BEB_cross_section_Å²": {"12 eV": 0.0945, "15 eV": 0.411, "20 eV": 1.17, "30 eV": 3.16, "50 eV": 5.42, "70 eV": 6.36, "100 eV": 6.76, "200 eV": 6.13, "500 eV": 4.01, "1000 eV": 2.55}, "its_peak": {"eV": 108, "Å²": 6.77}, "BEB_rate_coefficient_for_Maxwellian_electrons_m³_per_s": {"kT = 2 eV": 6.3e-17, "kT = 3 eV": 6e-16, "kT = 5 eV": 4.7e-15, "kT = 10 eV": 3.1e-14}, "agreement": "Its first level, at 10.55 eV, is 2% above ωB97M-V's vertical ionisation energy. Its peak is 18% above that on Hartree–Fock's levels, and its rate at kT = 3 eV is 33% above theirs."}, "in_ωB97M-V": {"dipole_moment_D": 0.4, "mean_polarisability_Å³": 4.2}, "atoms_in_ωB97X-D3(BJ)_Å": "F 0.000 0.000 0.000; C -1.115 -0.667 0.114; C -2.353 -0.238 0.052; F -3.401 -1.027 0.185; F -2.708 1.022 -0.153", "run_times": ["ωB97X-D3(BJ) relaxations of a neutral species, with its vibrations, and its single points in four functionals and with spin–orbit coupling, and its ions at that structure, its Hartree–Fock orbitals and its dipole in small fields, in PySCF (5 atoms): 284 s on 4 vCPUs (AMD EPYC).", "ωB97X-D3(BJ) single points of a neutral and its cation, with the neutral's Hartree–Fock orbitals and G0W0 levels, in PySCF (5 atoms): 24 s on 4 vCPUs (AMD EPYC)."]}